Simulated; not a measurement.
{"formula": "C5H9N2NaO6", "space_group": "P-1", "property": "effective masses", "method": {"name": "r²SCAN+rVV10 without spin–orbit coupling or phonons, as the bare bands' conductivity masses, averaged over each edge's carriers at 300 K", "program": "The DFT code and BoltzTraP2 26.3.1"}, "notes": ["A carrier's mass is the harmonic mean over directions.", "The distance to the next band is the least at one k-point, among the states within 0.1 eV of the edge.", "A density-of-states mass gives the effective density of states at 300 K, and can lie under the conductivity mass where a band isn't parabolic.", "Values are capped at 50 mₑ. A heavier mass is only rough, and the interpolation's noise can make it far too light.", "Coordinates of k are in the reciprocal axes of the conventional cell.", "The remaining notes are on the crystal's structure and ground state.", "The gap in r²SCAN+rVV10 is typically 20 to 30% too narrow, by our tests."], "caution": "Some of these results are doubtful; see the notes after them.", "structure": {"cell": {"a": 6.319, "b": 6.742, "c": 10.869, "alpha": 74.98, "beta": 77.78, "gamma": 77.07}, "sites": [["Na", "2i", 0.2432, 0.0985, 0.4498], ["C", "2i", 0.2557, 0.35, 0.9231], ["C", "2i", 0.3006, 0.7751, 0.0858], ["C", "2i", 0.3329, 0.2779, 0.038], ["C", "2i", 0.404, 0.3618, 0.803], ["C", "2i", 0.4385, 0.7835, 0.9669], ["O", "2i", 0.0325, 0.9239, 0.3659], ["O", "2i", 0.0913, 0.4006, 0.3214], ["O", "2i", 0.1402, 0.8794, 0.863], ["O", "2i", 0.3373, 0.4336, 0.6953], ["O", "2i", 0.4747, 0.7681, 0.5003], ["O", "2i", 0.4645, 0.8866, 0.747], ["N", "2i", 0.3444, 0.854, 0.8526], ["N", "2i", 0.374, 0.7069, 0.197], ["H", "2i", 0.0373, -0.0054, 0.7076], ["H", "2i", 0.0621, 0.5313, 0.6822], ["H", "2i", 0.0818, 0.4039, 0.9198], ["H", "2i", 0.1248, 0.8295, 0.089], ["H", "2i", 0.1539, 0.828, 0.3286], ["H", "2i", 0.1758, 0.5123, 0.2988], ["H", "2i", 0.2251, 0.2723, 0.1305], ["H", "2i", 0.4272, 0.6588, 0.5724], ["H", "2i", 0.466, 0.3017, 0.5717]], "relaxed_in": "r²SCAN+rVV10", "starting_structure": "a measured one from the Crystallography Open Database"}, "values": {"electron_mass_mₑ": 7.4, "electron_masses_by_direction_mₑ": {"at 27° from the normal to the ac plane": 5.0, "at 13° from [1−1−1]": 6.7, "at 17° from a": 19}, "electron_density_of_states_mass_mₑ": 6.6, "effective_density_of_conduction_states_at_300_K_per_cm3": 4.2e+20, "conduction_bottom_at": "zone-boundary point k = (0, 0, 0.5)", "distance_to_the_next_conduction_band_eV": 0.14, "hole_mass_mₑ": 7.2, "hole_masses_by_direction_mₑ": {"along b": 2.6, "at 10° from the normal to the ab plane": 42, "normal to the bc plane": "over 50"}, "hole_density_of_states_mass_mₑ": 10, "effective_density_of_valence_states_at_300_K_per_cm3": 7.9e+20, "valence_top_at": "zone-boundary point k = (0.5, 0, 0)", "distance_to_the_next_valence_band_eV": 0.25}, "ground_state": {"method": "r²SCAN+rVV10", "program": "dft", "energy_above_hull_meV_per_atom": 273, "magnetic_order": "none"}, "notes_on_the_results": {"notes": ["Holes, whose edge lies at the zone-boundary point k = (0.5, 0, 0): 2.56 mₑ along b, 42.5 at 10° from the normal to the ab plane and 960 normal to the bc plane, with a harmonic mean of 7.23. Their density-of-states mass, with all bands and valleys, is 10.0 mₑ. At the edge's own wavevector, the next band lies 0.46 eV lower. Among the states within 0.1 eV of the edge, that vertical distance falls to about 0.25 eV.", "The remaining notes are on the crystal's structure and ground state.", "Its volume ends 6% smaller than in the measured structure from which it began. The calculation leaves out thermal and zero-point expansion."], "on_the_method": {"known_error": "We have no test on bands as narrow as its electrons' and holes', whose masses depend strongly on the functional, and whose real carriers often hop as small polarons."}}, "run_times": {"this_property": ["r²SCAN+rVV10 single point with band energies, 6 runs (46 atoms, 24 k-points): from 8 s (bands at 14 k-points) to 39 s (bands at 299 k-points) on 16 vCPUs (AMD EPYC), summing to 2.2 min.", "BoltzTraP2, band interpolation and Boltzmann transport (46 atoms, 4 bands, 347 irreducible k-points): 7 s on 4 vCPUs (AMD EPYC).", "Together these used 36 vCPU-minutes."]}}